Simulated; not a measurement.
{"formula": "CeAcSbO2", "space_group": "I4mm", "property": "magnetic ground state among collinear orders", "method": {"name": "r²SCAN", "program": "dft", "known_error": "On compounds of Ce, Yb and the actinides in our tests, it told rightly whether a magnet has a net moment or is an antiferromagnet in 29 of 41, and gave moments to 30 of 43 that have no magnetic order."}, "notes": ["The moments are spins alone, and a site's is that within a sphere whose radius is about 0.4 of its atom's shortest bond.", "The values with spin–orbit coupling rest on a further run, with no atom moved and the spins started along c. All the others leave it out. A small change in Ce's spin doesn't show that the coupling matters little.", "r²SCAN leaves the 4f electron of trivalent Ce at the Fermi level, which can make an insulator a metal. A partly filled 4f shell has several states in r²SCAN, and a calculation can end in one that is up to 0.1 eV per atom above the lowest.", "Without a U, r²SCAN can turn an insulating oxide or halide with moments into a metal.", "r²SCAN can give a metal moments that are too large, or that the real one lacks, and can choose the wrong order.", "The moment on Ce is the spin alone, without the orbital moment, which opposes the spin and is usually larger."], "caution": "Some of these results are doubtful; see the notes after them.", "structure": {"cell": {"a": 4.083, "c": 13.68}, "sites": [["Ce", "2a", 0, 0, 0], ["Ac", "2a", 0, 0, 0.3162], ["Sb", "2a", 0, 0, 0.6525], ["O", "4b", 0, 0.5, 0.4179]], "relaxed_in": "r²SCAN", "starting_structure": "a calculated one from the Alexandria database"}, "values": {"magnetic_order": "antiferromagnetic", "kind_of_order_is_decided_in_this_method": true, "net_moment_μB_per_formula_unit": 0.0, "site_moments_μB": {"Ce": [0.65, -0.65]}, "with_spin_orbit": {"sizes_of_spin_moments_μB": {"Ce": 0.62}}, "without_it_on_the_same_k_points": {"sizes_of_spin_moments_μB": {"Ce": 0.63}}, "list_of_orders": [{"order": "the ground state's order (spins opposed in half of the Ce–Ce pairs at 4.08 Å and half at 7.39 Å)", "energy_meV_per_magnetic_atom": -12.7}, {"order": "parallel spins", "energy_meV_per_magnetic_atom": 0}, {"order": "spins opposed in none of the Ce–Ce pairs at 4.08 Å and all at 7.39 Å", "energy_meV_per_magnetic_atom": 0.8}, {"order": "spins opposed in all of the Ce–Ce pairs at 4.08 Å and half at 7.39 Å", "energy_meV_per_magnetic_atom": 3.8}]}, "ground_state": {"method": "r²SCAN", "program": "dft", "energy_above_hull_meV_per_atom": 9}, "notes_on_the_results": {"notes": ["By their coarse meshes of k-points, the list's energies can be several meV off.", "Spins are opposed in half of the Ce–Ce pairs at 4.08 Å and in all at 5.77 Å. The spins form alternating (101) layers, 3.9 Å apart.", "This is the lowest state found from nine collinear starts. The list's distances and energies, per Ce, are from rougher runs with fewer k-points, on the structure relaxed from parallel spins. With the two compared states relaxed and with the full k-points, this state lies 8.6 meV per Ce below parallel spins. The list leaves out the state without moments, which lies at +76.", "In its magnetic order, a distortion strains the crystal by up to 0.4%, which is averaged out in the structure that is given."]}}